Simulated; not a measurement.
{"formula": "Ca3MgSi2O8", "space_group": "C2/c", "property": "refractive index and optical absorption", "method": {"name": "r²SCAN by independent particles, moved to HSE06's gap, without excitons, local fields, phonons or spin–orbit coupling", "program": "dft", "known_error": "In our tests on 54 crystals with direct gaps over 1.2 eV, it missed the refractive index measured below the gap by 3% on average, while Abbe numbers were about a quarter too high, and absorption near the edge was often only half the measured."}, "notes": ["The onsets share the error of HSE06's gap. In our tests on 19 crystals other than halides to which it gave over 6 eV, HSE06 missed the measured gap, mostly an edge of absorption, by 0.65 eV on average, and was usually too narrow.", "The remaining notes are on the crystal's structure and ground state.", "The gap in r²SCAN is typically 20 to 30% too narrow, by our tests."], "values": {"refractive_index_at_long_wavelengths": 1.71, "electronic_permittivity": 2.93, "refractive_index_at_589_nm": 1.73, "refractive_index_at_589_nm_by_polarisation": {"at 16° from a": 1.72, "along b": 1.72, "at 18° from c": 1.74}, "birefringence_at_long_wavelengths": 0.018, "birefringence_at_589_nm": 0.018, "abbe_number": 62, "onset_of_direct_absorption_at_1_per_μm_eV": 7.12, "onset_above_band_gap_eV": 0.35, "onset_of_direct_absorption_at_10_per_μm_eV": 7.82, "direct_absorption_at_589_nm_per_μm": 0, "efficiency_of_an_ideal_solar_cell_0.5_μm_thick_by_direct_absorption_percent": 0.0}, "measured": ["Measured on Ca3Mg(SiO4)2 (merwinite, P21/c): refractive index 1.712 (at 589 nm).", "Measured on Ca3Mg(SiO4)2 (merwinite): refractive index 1.71 (at 589 nm, single value listed).", "Measured on Ca3Mg(SiO4)2 (merwinite, P21/c): size of the birefringence 0.01 (at 589 nm)."], "structure": {"cell": {"a": 9.394, "b": 5.273, "c": 13.258, "beta": 91.85}, "sites": [["Ca", "4e", 0, 0.0783, 0.25], ["Ca", "8f", 0.1753, 0.4829, 0.5873], ["Mg", "4a", 0, 0, 0], ["Si", "8f", 0.1519, 0.4791, 0.8626], ["O", "8f", 0.0548, 0.3177, 0.4246], ["O", "8f", 0.0788, 0.2013, 0.8758], ["O", "8f", 0.1646, 0.4145, 0.2499], ["O", "8f", 0.1949, 0.02, 0.0747]], "relaxed_in": "r²SCAN", "starting_structure": "a calculated one from the Open Quantum Materials Database"}, "ground_state": {"method": "r²SCAN", "program": "dft", "energy_above_hull_meV_per_atom": 18, "magnetic_order": "none"}, "notes_on_the_results": {"notes": ["Every transition is moved up by 0.99 eV, which makes the least direct gap 6.83 eV, as in HSE06. The band gap in HSE06 is 6.76 eV, and without phonons nothing is absorbed between the two.", "The transition across r²SCAN's least direct gap, at Γ, is weak: its Kane energy 2|p|²/m is 0.55 eV, as a mean over polarisations. That is summed over the 3 transitions within about 0.03 eV of the lowest. The first transition at that point whose mean Kane energy is 1 eV or more lies 0.62 eV higher.", "Some polarisation reaches 1 per μm at 6.93 eV, and at 7.46 eV all of them do, a spread of 0.53 eV. The first polarisation lies along a and the last along c, 89° apart.", "Up to 14 eV, the mean ε₂, smoothed by 0.1 eV, has a peak of 4.3 at 9.8 eV."]}, "run_times": {"this_property": ["HSE06 single point with band energies (28 atoms, 24 k-points, bands at 4 k-points): 35 s on 16 vCPUs (AMD EPYC).", "r²SCAN single point with independent-particle optics (28 atoms, 60 k-points, 30-point k-mesh for the optics, 206 bands, k·p interpolation between the k-points): 1.7 min on 16 vCPUs (AMD EPYC).", "r²SCAN single point with independent-particle optics (28 atoms, 60 k-points, 1 k-point for the optics, 83 empty bands): 15 s on 16 vCPUs (AMD EPYC).", "Together these used 41 vCPU-minutes."]}}